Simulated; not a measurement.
{"formula": "CaSiN2", "space_group": "Pbca", "property": "phonon spectrum", "method": {"name": "harmonic phonons by finite displacements in r²SCAN", "program": "The DFT code for the forces and phonopy 4.13 for the interpolation, with our own scripts for the force constants and sums", "known_error": "In our tests of r²SCAN on insulators without moments, the highest optical frequency at Γ, without any longitudinal shift, was typically 1.3% from the measured one (91 crystals) and the entropy at 298 K 1.2% (62), with nine in ten within about 6 and 4%, but one soft polar mode was 30% too low."}, "notes": ["The force constants are from frozen waves at 8 distinct wavevectors, on a superlattice that is at least 10 Å across.", "The LO–TO splitting is from Born charges and ε∞ found by perturbation theory with r²SCAN.", "The optical frequencies at Γ are without the shift of the longitudinal modes.", "The sums over the modes are given whether or not the crystal survives to each temperature, and leave out anharmonicity and thermal expansion.", "An instability between the calculated wavevectors could be missed, as could a weak one to a uniform strain.", "The Debye temperature is that of a Debye spectrum with the same mean frequency, and can lie far from the usual one, which rests on the sound waves.", "The dispersion's lines are in the reciprocal axes of the conventional cell, and run from Γ up to the wave that doubles the primitive cell. A point with * is interpolated, which is least sure for the lowest branches, and can make a real mode imaginary. At ζ = 0 the longitudinal modes have their shift for that direction. Only the lowest and the highest modes are listed, and … stands for the rest.", "Wavevectors q are in the reciprocal axes of the conventional cell.", "The remaining notes are on the crystal's structure and ground state.", "A real form can lie above another if it is made at high pressure or temperature. DFT can also misrank two forms, as r²SCAN puts rutile above anatase, and hcp Co above bcc.", "The gap in r²SCAN is typically 20 to 30% too narrow, by our tests."], "values": {"has_imaginary_modes": false, "highest_frequency_cm-1": 1033, "optical_frequencies_at_gamma_cm-1": [56, 93, 97, 98, 102, 104, 105, 111, 111, 113, 118, 118, 122, 131, 134, 139, 140, 145, 148, 168, 169, 169, 175, 177, 177, 179, 181, 181, 191, 192, 197, 198, 200, 200, 206, 212, 215, 218, 219, 230, 231, 234, 234, 234, 239, 241, 241, 242, 243, 247, 249, 253, 258, 264, 266, 269, 272, 275, 275, 279, 283, 283, 285, 286, 286, 294, 298, 302, 308, 309, 315, 317, 319, 321, 326, 333, 336, 342, 343, 346, 349, 351, 356, 357, 364, 364, 372, 403, 405, 405, 408, 409, 412, 419, 421, 425, 429, 433, 435, 436, 443, 463, 466, 469, 478, 483, 484, 492, 495, 497, 508, 518, 523, 530, 534, 535, 537, 539, 545, 545, 547, 553, 555, 556, 560, 562, 568, 569, 570, 579, 580, 582, 607, 614, 634, 646, 660, 673, 676, 679, 680, 685, 686, 688, 689, 691, 692, 701, 711, 725, 730, 732, 747, 749, 756, 758, 760, 860, 860, 867, 869, 872, 872, 876, 882, 890, 895, 896, 897, 898, 901, 906, 909, 916, 952, 953, 953, 956, 958, 963, 967, 986, 995, 995, 996, 1010, 1014, 1017, 1025], "highest_longitudinal_frequency_at_gamma_cm-1": 1033, "frequencies_at_zone_boundary_cm-1": {"q = (1/2, 1/2, 1/2)": [48, 48, 48, 48, 85, 85, 85, 85, 108, 108, 108, 108, 119, 119, 119, 119, 145, 145, 145, 145, 151, 151, 151, 151, 170, 170, 170, 170, 187, 187, 187, 187, 210, 210, 210, 210, 211, 211, 211, 211, 230, 230, 230, 230, 236, 236, 236, 236, 247, 247, 247, 247, 259, 259, 259, 259, 272, 272, 272, 272, 276, 276, 276, 276, 292, 292, 292, 292, 299, 299, 299, 299, 327, 327, 327, 327, 333, 333, 333, 333, 363, 363, 363, 363, 369, 369, 369, 369, 399, 399, 399, 399, 402, 402, 402, 402, 431, 431, 431, 431, 440, 440, 440, 440, 468, 468, 468, 468, 473, 473, 473, 473, 508, 508, 508, 508, 513, 513, 513, 513, 524, 524, 524, 524, 531, 531, 531, 531, 591, 591, 591, 591, 594, 594, 594, 594, 647, 647, 647, 647, 658, 658, 658, 658, 699, 699, 699, 699, 718, 718, 718, 718, 753, 753, 753, 753, 767, 767, 767, 767, 863, 863, 863, 863, 867, 867, 867, 867, 908, 908, 908, 908, 909, 909, 909, 909, 965, 965, 965, 965, 965, 965, 965, 965, 995, 995, 995, 995, 996, 996, 996, 996], "q = (1/2, 1/2, 0)": [50, 50, 50, 50, 85, 85, 85, 85, 103, 103, 103, 103, 122, 122, 122, 122, 139, 139, 139, 139, 157, 157, 157, 157, 173, 173, 173, 173, 183, 183, 183, 183, 206, 206, 206, 206, 214, 214, 214, 214, 227, 227, 227, 227, 239, 239, 239, 239, 247, 247, 247, 247, 264, 264, 264, 264, 269, 269, 269, 269, 281, 281, 281, 281, 292, 292, 292, 292, 305, 305, 305, 305, 312, 312, 312, 312, 336, 336, 336, 336, 357, 357, 357, 357, 381, 381, 381, 381, 394, 394, 394, 394, 412, 412, 412, 412, 421, 421, 421, 421, 444, 444, 444, 444, 461, 461, 461, 461, 481, 481, 481, 481, 503, 503, 503, 503, 516, 516, 516, 516, 524, 524, 524, 524, 531, 531, 531, 531, 579, 579, 579, 579, 609, 609, 609, 609, 642, 642, 642, 642, 658, 658, 658, 658, 700, 700, 700, 700, 720, 720, 720, 720, 751, 751, 751, 751, 768, 768, 768, 768, 862, 862, 862, 862, 868, 868, 868, 868, 908, 908, 908, 908, 909, 909, 909, 909, 963, 963, 963, 963, 968, 968, 968, 968, 993, 993, 993, 993, 997, 997, 997, 997], "q = (1/2, 0, 0)": [56, 56, 61, 61, 70, 70, 80, 80, 99, 99, 111, 111, 118, 118, 121, 121, 136, 136, 138, 138, 146, 146, 157, 157, 161, 161, 162, 162, 184, 184, 188, 188, 203, 203, 204, 204, 218, 218, 226, 226, 229, 229, 230, 230, 235, 235, 241, 241, 243, 243, 249, 249, 253, 253, 253, 253, 274, 274, 281, 281, 282, 282, 285, 285, 290, 290, 298, 298, 302, 302, 309, 309, 314, 314, 330, 330, 336, 336, 340, 340, 342, 342, 367, 367, 372, 372, 382, 382, 391, 391, 402, 402, 411, 411, 419, 419, 426, 426, 435, 435, 440, 440, 444, 444, 453, 453, 454, 454, 468, 468, 481, 481, 497, 497, 502, 502, 512, 512, 513, 513, 517, 517, 526, 526, 535, 535, 540, 540, 565, 565, 579, 579, 606, 606, 621, 621, 631, 631, 647, 647, 663, 663, 677, 677, 691, 691, 694, 694, 714, 714, 725, 725, 745, 745, 756, 756, 766, 766, 770, 770, 862, 862, 862, 862, 867, 867, 869, 869, 906, 906, 907, 907, 910, 910, 911, 911, 958, 958, 959, 959, 977, 977, 977, 977, 984, 984, 984, 984, 1000, 1000, 1002, 1002], "q = (1/2, 0, 1/2)": [58, 58, 58, 58, 78, 78, 78, 78, 107, 107, 107, 107, 116, 116, 116, 116, 139, 139, 139, 139, 147, 147, 147, 147, 165, 165, 165, 165, 187, 187, 187, 187, 205, 205, 205, 205, 216, 216, 216, 216, 229, 229, 229, 229, 235, 235, 235, 235, 253, 253, 253, 253, 261, 261, 261, 261, 264, 264, 264, 264, 281, 281, 281, 281, 298, 298, 298, 298, 309, 309, 309, 309, 324, 324, 324, 324, 332, 332, 332, 332, 351, 351, 351, 351, 383, 383, 383, 383, 394, 394, 394, 394, 419, 419, 419, 419, 431, 431, 431, 431, 440, 440, 440, 440, 455, 455, 455, 455, 471, 471, 471, 471, 501, 501, 501, 501, 512, 512, 512, 512, 522, 522, 522, 522, 538, 538, 538, 538, 571, 571, 571, 571, 615, 615, 615, 615, 637, 637, 637, 637, 673, 673, 673, 673, 689, 689, 689, 689, 721, 721, 721, 721, 751, 751, 751, 751, 768, 768, 768, 768, 862, 862, 862, 862, 868, 868, 868, 868, 906, 906, 906, 906, 910, 910, 910, 910, 959, 959, 959, 959, 977, 977, 977, 977, 984, 984, 984, 984, 1001, 1001, 1001, 1001], "q = (0, 1/2, 0)": [61, 61, 79, 79, 91, 91, 98, 98, 105, 105, 113, 113, 114, 114, 127, 127, 137, 137, 151, 151, 153, 153, 153, 153, 154, 154, 162, 162, 170, 170, 190, 190, 195, 195, 203, 203, 214, 214, 225, 225, 228, 228, 230, 230, 232, 232, 242, 242, 243, 243, 247, 247, 257, 257, 262, 262, 266, 266, 270, 270, 273, 273, 278, 278, 290, 290, 292, 292, 292, 292, 294, 294, 307, 307, 316, 316, 323, 323, 332, 332, 336, 336, 348, 348, 353, 353, 361, 361, 363, 363, 391, 391, 403, 403, 416, 416, 423, 423, 427, 427, 437, 437, 452, 452, 454, 454, 483, 483, 495, 495, 510, 510, 514, 514, 524, 524, 527, 527, 532, 532, 539, 539, 543, 543, 554, 554, 561, 561, 568, 568, 570, 570, 582, 582, 591, 591, 625, 625, 664, 664, 669, 669, 672, 672, 685, 685, 686, 686, 699, 699, 721, 721, 722, 722, 747, 747, 754, 754, 756, 756, 862, 862, 864, 864, 873, 873, 886, 886, 895, 895, 898, 898, 900, 900, 913, 913, 939, 939, 953, 953, 967, 967, 974, 974, 988, 988, 1010, 1010, 1011, 1011, 1023, 1023], "q = (0, 0, 1/2)": [66, 66, 68, 68, 82, 82, 96, 96, 102, 102, 110, 110, 115, 115, 116, 116, 120, 120, 141, 141, 143, 143, 154, 154, 172, 172, 175, 175, 184, 184, 192, 192, 192, 192, 206, 206, 206, 206, 209, 209, 219, 219, 221, 221, 230, 230, 237, 237, 248, 248, 250, 250, 255, 255, 261, 261, 268, 268, 275, 275, 276, 276, 285, 285, 287, 287, 290, 290, 293, 293, 295, 295, 310, 310, 317, 317, 332, 332, 334, 334, 340, 340, 341, 341, 359, 359, 362, 362, 368, 368, 404, 404, 405, 405, 414, 414, 422, 422, 434, 434, 435, 435, 445, 445, 447, 447, 481, 481, 481, 481, 498, 498, 508, 508, 510, 510, 531, 531, 539, 539, 543, 543, 547, 547, 556, 556, 562, 562, 564, 564, 571, 571, 579, 579, 589, 589, 634, 634, 648, 648, 677, 677, 683, 683, 685, 685, 687, 687, 701, 701, 706, 706, 743, 743, 743, 743, 754, 754, 760, 760, 860, 860, 868, 868, 875, 875, 882, 882, 893, 893, 895, 895, 900, 900, 912, 912, 952, 952, 952, 952, 960, 960, 974, 974, 995, 995, 1003, 1003, 1016, 1016, 1030, 1030], "q = (0, 1/2, 1/2)": [78, 78, 78, 78, 92, 92, 92, 92, 101, 101, 101, 101, 115, 115, 115, 115, 141, 141, 141, 141, 160, 160, 160, 160, 169, 169, 169, 169, 188, 188, 188, 188, 198, 198, 198, 198, 215, 215, 215, 215, 220, 220, 220, 220, 229, 229, 229, 229, 242, 242, 242, 242, 262, 262, 262, 262, 271, 271, 271, 271, 274, 274, 274, 274, 290, 290, 290, 290, 294, 294, 294, 294, 323, 323, 323, 323, 328, 328, 328, 328, 334, 334, 334, 334, 362, 362, 362, 362, 376, 376, 376, 376, 408, 408, 408, 408, 424, 424, 424, 424, 438, 438, 438, 438, 488, 488, 488, 488, 490, 490, 490, 490, 519, 519, 519, 519, 530, 530, 530, 530, 543, 543, 543, 543, 560, 560, 560, 560, 567, 567, 567, 567, 581, 581, 581, 581, 644, 644, 644, 644, 672, 672, 672, 672, 688, 688, 688, 688, 704, 704, 704, 704, 743, 743, 743, 743, 753, 753, 753, 753, 863, 863, 863, 863, 881, 881, 881, 881, 895, 895, 895, 895, 906, 906, 906, 906, 949, 949, 949, 949, 968, 968, 968, 968, 998, 998, 998, 998, 1020, 1020, 1020, 1020]}, "dispersion_cm-1": {"(ζ, 0, 0)": {"ζ = 0": [0, 0, 0, 56, 93, 97, 98, 104, 105, 107, 111, 111, 113, 118, 118, 122, 131, "…", 996, 1010, 1014, 1025, 1025], "ζ = 1/4*": [57, 62, 63, 85, 86, 87, 88, 89, 95, 106, 109, 110, 110, 118, 123, "…", 995, 995, 1006, 1011, 1015], "ζ = 1/2": [56, 56, 61, 61, 70, 70, 80, 80, 99, 99, 111, 111, 118, 118, 121, 121, 136, 136, 138, 138, 146, 146, 157, 157, 161, 161, 162, 162, 184, 184, "…", 977, 977, 984, 984, 985, 985, 1000, 1000, 1002, 1002]}, "(0, ζ, 0)": {"ζ = 0": [0, 0, 0, 56, 93, 97, 98, 102, 104, 105, 111, 111, 113, 118, 118, 122, 134, "…", 1000, 1014, 1017, 1025, 1027], "ζ = 1/4*": [32, 50, 61, 71, 83, 97, 99, 100, 100, 107, 109, 113, 114, 116, 117, "…", 1006, 1012, 1019, 1020, 1026], "ζ = 1/2": [61, 61, 79, 79, 91, 91, 98, 98, 105, 105, 113, 113, 114, 114, 127, 127, 137, 137, 151, 151, 153, 153, 153, 153, 154, 154, 162, 162, 170, 170, 190, 190, "…", 973, 973, 988, 988, 1010, 1010, 1011, 1011, 1023, 1023]}, "(0, 0, ζ)": {"ζ = 0": [0, 0, 0, 56, 93, 97, 98, 102, 104, 106, 111, 111, 113, 118, 118, 122, 131, "…", 1010, 1014, 1017, 1025, 1033], "ζ = 1/4*": [35, 35, 53, 63, 92, 94, 98, 98, 102, 104, 107, 107, 111, 116, 121, 122, "…", 1007, 1015, 1016, 1027, 1032], "ζ = 1/2": [66, 66, 68, 68, 82, 82, 96, 96, 102, 102, 110, 110, 115, 115, 116, 116, 120, 120, 141, 141, 143, 143, 155, 155, 172, 172, 175, 175, 183, 183, "…", 974, 974, 995, 995, 1003, 1003, 1016, 1016, 1030, 1030]}}, "density_of_states": {"bin_width_cm-1": 100, "percent_of_modes": [4, 13, 19, 12, 11, 12, 7, 6, 5, 10, 2]}, "mean_frequency_cm-1": 469, "mean_frequency_by_element_cm-1": {"Ca": 210, "Si": 525, "N": 570}, "debye_temperature_of_the_mean_frequency_K": 899, "widest_gap_cm-1": 83, "branch_groups": [{"branches": 160, "range_cm-1": [0, 777], "kinetic_energy_percent": {"N": 43, "Ca": 30, "Si": 27}}, {"branches": 16, "range_cm-1": [860, 916], "kinetic_energy_percent": {"N": 81, "Si": 19}}, {"branches": 16, "range_cm-1": [932, 1033], "kinetic_energy_percent": {"N": 84, "Si": 16}}], "zero_point_energy_meV_per_atom": 87.2, "vibrational_free_energy_meV_per_atom": {"50 K": 87, "100 K": 86, "200 K": 80, "298 K": 67, "600 K": -3, "1000 K": -149}, "vibrational_entropy_J_per_K_mol_atoms": {"50 K": 0.8, "100 K": 3.3, "200 K": 9.4, "298 K": 15.2, "600 K": 28.8, "1000 K": 40.6}, "isochoric_heat_capacity_J_per_K_mol_atoms": {"50 K": 1.9, "100 K": 5.8, "200 K": 12.3, "298 K": 16.5, "600 K": 21.9, "1000 K": 23.7}, "isochoric_specific_heat_at_298_K_J_per_g_K": 0.687, "mean_on_site_force_constant_N_per_m": {"Ca": 127, "Si": 544, "N": 330}, "rms_displacement_along_one_axis_at_298_K_Å": {"Ca": 0.095, "Si": 0.057, "N": 0.082}, "rms_displacement_along_one_axis_at_0_K_Å": {"Ca": 0.051, "Si": 0.039, "N": 0.055}, "rms_displacement_by_axis_at_298_K_Å": {"Ca": {"a": 0.104, "b": 0.1, "c": 0.08}, "Si": {"a": 0.059, "b": 0.058, "c": 0.055}, "N": {"a": 0.087, "b": 0.086, "c": 0.071}}}, "structure": {"cell": {"a": 5.121, "b": 10.196, "c": 14.788}, "sites": [["Ca", "8c", 0.1521, 0.2257, 0.1875], ["Ca", "8c", 0.241, 0.509, 0.5651], ["Si", "8c", 0.1837, 0.23, 0.4373], ["Si", "8c", 0.2272, 0.5163, 0.812], ["N", "8c", 0.0949, 0.5232, 0.2156], ["N", "8c", 0.1486, 0.7231, 0.0354], ["N", "8c", 0.1953, 0.5732, 0.4091], ["N", "8c", 0.2234, 0.1799, 0.8382]], "relaxed_in": "r²SCAN", "starting_structure": "a measured one from the Crystallography Open Database"}, "ground_state": {"method": "r²SCAN", "program": "dft", "energy_above_hull_meV_per_atom": 14, "magnetic_order": "none"}, "notes_on_the_results": {"notes": ["The zone's boundary is listed only where a wave doubles the cell. The softest mode there has 72% of its kinetic energy on Ca and 24% on N. Ca moves furthest.", "The remaining notes are on the crystal's structure and ground state.", "The crystal lies 14 meV per atom above another structure of this formula, one from our own calculations in space group P2_12_12_1."]}, "run_times": {"this_property": ["r²SCAN single point, 218 runs: from 21 s (64 atoms, 32 k-points) to 1.7 min (128 atoms, 16 k-points) on 16 vCPUs (AMD EPYC), summing to 3.7 h.", "r²SCAN DFPT permittivity and Born charges with their ground state (64 atoms, 16 k-points, further k-points of its own for the field's response): 49 s on 16 vCPUs (AMD EPYC).", "phonopy, phonon spectrum and thermal properties from given force constants (64 atoms): 19 s on 4 vCPUs (AMD EPYC).", "phonopy, phonon density of states from given force constants (64 atoms): 6 s on 4 vCPUs (AMD EPYC).", "phonopy, phonon dispersion from given force constants (64 atoms): 4 s on 4 vCPUs (AMD EPYC).", "Together these used 59 vCPU-hours."]}}